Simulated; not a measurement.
{"formula": "C21H15BiO6", "space_group": "R3", "property": "spin–orbit splittings at the band edges", "method": {"name": "r²SCAN with spin–orbit coupling", "program": "dft", "known_error": "In our tests on 11 semiconductors with no atom heavier than tellurium, r²SCAN's split-off energies were typically 5% under the measured ones (in Carrier and Wei, arXiv:cond-mat/0403409), while its gaps are usually too narrow, and its spin splittings have had only one test against measurement (Sakano et al., arXiv:1205.3005)."}, "notes": ["The bands, and so the gap, were made self-consistent with spin–orbit coupling, with no atom moved.", "Coordinates of k are in the reciprocal axes of the conventional cell.", "The remaining notes are on the crystal's structure and ground state.", "In a crystal of molecules, the gap in r²SCAN+rVV10 was typically 35 to 45% narrower than by G₀W₀ in our tests."], "values": {"r²SCAN_gap_without_the_coupling_eV": 3.66, "r²SCAN_gap_with_the_coupling_eV": 3.57, "valence_top_at": "zone-boundary point k = (0.5, 0.5, 0)", "conduction_bottom_at": "near k = (0.92, 0.08, 0.08)", "valence_spin_splitting_meV": 0, "valence_spin_splitting_coefficient_α_eV_Å": "under 0.05", "conduction_spin_splitting_meV": 98}, "structure": {"cell": {"a": 19.315, "c": 3.913}, "sites": [["H", "9b", 0.0129, 0.3964, -0.0032], ["H", "9b", 0.0436, 0.7886, 0.7795], ["H", "9b", 0.1138, 0.5383, 0.1072], ["H", "9b", 0.099, 0.705, 1], ["H", "9b", 0.1332, 0.4588, 0.5508], ["C", "9b", 0.0332, 0.5617, 0.3946], ["C", "9b", 0.0537, 0.5133, 0.2072], ["C", "9b", 0.1036, 0.3365, 0.4781], ["C", "9b", 0.1357, 0.7583, 0.8505], ["C", "9b", 0.1505, 0.0845, 0.2567], ["C", "9b", 0.1501, 0.4139, 0.5983], ["C", "9b", 0.2152, 0.7805, 0.7844], ["Bi", "3a", 0, 0, 0.5549], ["O", "9b", 0.0947, 0.0156, 0.1479], ["O", "9b", 0.1348, 0.1198, 0.487]], "relaxed_in": "r²SCAN+rVV10", "starting_structure": "a measured one from the Crystallography Open Database"}, "ground_state": {"method": "r²SCAN+rVV10", "program": "dft", "energy_above_hull_meV_per_atom": 173, "magnetic_order": "none"}, "notes_on_the_results": {"notes": ["Without the coupling, neither edge is a threefold level that lies clear of the other bands, so no split-off energy is given.", "Spins at the valence edge: the band's two branches lie within 1 meV of each other. Near the zone-boundary point k = (0.5, 0.5, 0) they have no splitting that is linear in k, or one with a coefficient under 0.05 eV Å. The fit gives about 0.006, which is too small to be resolved here.", "Spins at the conduction edge: the band's two branches lie 98 meV apart, with their spins roughly along [0 0 1]. The edge is a valley away from the k-points at which time reversal makes them meet, so it has no linear coefficient. Of such points the band comes nearest to the edge at the zone-boundary point k = (0.5, 0.5, 0), 45 meV higher, near which its branches part by 2αk, with α of 0.47 eV Å roughly along [0 0 1], 0.13 roughly along [3 3 −1], and next to nothing at right angles to both.", "The remaining notes are on the crystal's structure and ground state.", "Its volume ends 7% smaller than in the measured structure from which it began. The calculation leaves out thermal and zero-point expansion."]}, "run_times": {"this_property": ["r²SCAN single point (43 atoms, 28 k-points): 10 s on 4 vCPUs (AMD EPYC).", "r²SCAN single point (43 atoms, 108 k-points): 12 s on 16 vCPUs (AMD EPYC).", "r²SCAN single point with band energies, 3 runs (43 atoms, 28 k-points): from 11 s (bands at 36 k-points) to 25 s (bands at 61 k-points) on 16 vCPUs (AMD EPYC), summing to 53 s.", "r²SCAN+SOC single point with band energies (43 atoms, 28 k-points, with a search for the band edges over many further k-points): 56 s on 16 vCPUs (AMD EPYC).", "Together these used 33 vCPU-minutes."]}}